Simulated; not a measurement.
{"formula": "SnGe7Te8", "space_group": "R3m", "property": "phonon spectrum", "method": {"name": "harmonic phonons by finite displacements in r²SCAN+rVV10", "program": "The DFT code for the forces and phonopy 4.13 for the interpolation, with our own scripts for the force constants and sums", "known_error": "In our tests of r²SCAN on insulators without moments, the highest optical frequency at Γ, without any longitudinal shift, was typically 1.3% from the measured one (91 crystals) and the entropy at 298 K 1.2% (62), with nine in ten within about 6 and 4%, but one soft polar mode was 30% too low."}, "notes": ["Those differ slightly, which adds to the error of any difference between the runs, and can by itself fail a check.", "The force constants are from frozen waves at 4 distinct wavevectors, on a superlattice that is at least 16 Å across.", "The LO–TO splitting is from Born charges and ε∞ found by perturbation theory with r²SCAN.", "The sums over the modes are given whether or not the crystal survives to each temperature, and leave out anharmonicity and thermal expansion.", "An instability between the calculated wavevectors could be missed, as could a weak one to a uniform strain.", "The Debye temperature is that of a Debye spectrum with the same mean frequency, and can lie far from the usual one, which rests on the sound waves.", "The dispersion's lines are in the reciprocal axes of the conventional cell, and run from Γ up to the wave that doubles the primitive cell. A point with * is interpolated, which is least sure for the lowest branches, and can make a real mode imaginary. At ζ = 0 the longitudinal modes have their shift for that direction.", "Wavevectors q are in the reciprocal axes of the conventional cell.", "The values leave out spin–orbit coupling."], "caution": "The crystal's structure or ground state is in some doubt; see the notes after the results.", "values": {"has_imaginary_modes": false, "highest_frequency_cm-1": 181, "optical_frequencies_at_gamma_cm-1": [51, 51, 55, 55, 57, 57, 62, 62, 73, 74, 76, 76, 78, 78, 81, 88, 89, 89, 94, 94, 97, 97, 98, 98, 101, 101, 114, 114, 114, 128, 133, 133, 136, 136, 137, 138, 138, 138, 145, 145, 146, 174, 174, 174, 181], "frequencies_at_zone_boundary_cm-1": {"q = (0, 1/2, 1)": [38, 38, 40, 42, 49, 54, 58, 59, 61, 63, 64, 68, 68, 72, 78, 78, 79, 80, 81, 84, 86, 91, 95, 95, 105, 106, 111, 111, 118, 121, 122, 122, 123, 125, 129, 134, 136, 137, 138, 138, 145, 150, 154, 157, 158, 161, 166, 170], "q = (0, 0, 3/2)": [42, 42, 44, 44, 55, 58, 60, 60, 61, 63, 64, 64, 68, 68, 68, 71, 73, 73, 79, 83, 83, 86, 87, 87, 120, 120, 120, 123, 123, 125, 128, 129, 129, 130, 130, 131, 134, 134, 136, 136, 157, 160, 160, 162, 162, 162, 176, 178], "q = (1/2, 0, 1/2)": [49, 51, 52, 52, 53, 54, 59, 60, 62, 62, 64, 64, 67, 70, 70, 71, 73, 74, 76, 76, 80, 82, 84, 84, 118, 120, 120, 122, 124, 124, 126, 128, 129, 130, 132, 135, 135, 136, 140, 143, 154, 155, 157, 158, 163, 166, 170, 173]}, "dispersion_cm-1": {"(ζ, 0, 0)": {"ζ = 0": [0, 0, 0, 51, 51, 55, 55, 57, 57, 62, 62, 73, 74, 76, 76, 78, 79, 81, 88, 89, 89, 93, 97, 97, 98, 98, 100, 101, 114, 114, 114, 128, 132, 133, 136, 136, 137, 138, 138, 138, 145, 145, 146, 153, 174, 174, 174, 181], "ζ = 3/4*": [33, 43, 45, 52, 55, 55, 56, 59, 60, 63, 64, 66, 67, 69, 70, 73, 75, 76, 78, 81, 82, 87, 88, 96, 113, 113, 115, 120, 124, 124, 126, 127, 128, 130, 132, 133, 133, 135, 138, 139, 145, 146, 157, 164, 166, 168, 170, 174], "ζ = 3/2": [38, 38, 40, 42, 49, 54, 58, 59, 61, 63, 64, 68, 68, 72, 78, 78, 79, 80, 81, 84, 86, 91, 95, 95, 105, 106, 111, 111, 118, 121, 122, 122, 123, 125, 129, 134, 136, 137, 138, 138, 145, 150, 154, 157, 158, 161, 166, 170]}, "(ζ, ζ, 0)": {"ζ = 0": [0, 0, 0, 51, 51, 55, 55, 57, 57, 62, 62, 73, 74, 76, 76, 78, 79, 81, 88, 89, 89, 93, 97, 97, 98, 98, 100, 101, 114, 114, 114, 128, 132, 133, 136, 136, 137, 138, 138, 138, 145, 145, 146, 153, 174, 174, 174, 181], "ζ = 1/3*": [42, 46, 47, 52, 54, 55, 57, 58, 59, 60, 62, 65, 69, 70, 73, 75, 76, 77, 80, 82, 82, 85, 86, 94, 110, 112, 119, 122, 122, 123, 124, 125, 126, 129, 130, 130, 134, 136, 137, 141, 152, 155, 157, 160, 162, 163, 163, 166], "ζ = 1/2": [38, 38, 40, 42, 49, 54, 58, 59, 61, 63, 64, 68, 68, 72, 78, 78, 79, 80, 81, 84, 86, 91, 95, 95, 105, 106, 111, 111, 118, 121, 122, 122, 123, 125, 129, 134, 136, 137, 138, 138, 145, 150, 154, 157, 158, 161, 166, 170]}, "(0, 0, ζ)": {"ζ = 0": [0, 0, 0, 51, 51, 55, 55, 57, 57, 62, 62, 74, 74, 76, 76, 78, 78, 81, 88, 89, 89, 93, 93, 97, 97, 98, 98, 101, 101, 114, 114, 114, 131, 133, 133, 136, 136, 137, 138, 138, 138, 145, 145, 163, 174, 174, 175, 181], "ζ = 3/4*": [23, 23, 31, 53, 53, 56, 56, 56, 59, 60, 60, 70, 72, 72, 73, 76, 79, 79, 83, 84, 84, 93, 93, 93, 106, 107, 107, 110, 110, 122, 122, 122, 132, 132, 134, 134, 136, 136, 140, 142, 142, 145, 145, 168, 172, 172, 172, 181], "ζ = 3/2": [42, 42, 44, 44, 55, 58, 60, 60, 61, 63, 64, 64, 68, 68, 68, 71, 73, 73, 79, 83, 83, 86, 87, 87, 120, 120, 120, 123, 123, 125, 128, 129, 129, 130, 130, 131, 134, 134, 136, 136, 157, 160, 160, 162, 162, 162, 176, 178]}}, "density_of_states": {"bin_width_cm-1": 10, "percent_of_modes": [0, 0, 1, 2, 4, 10, 11, 11, 7, 3, 2, 7, 11, 12, 4, 4, 6, 3, 0]}, "mean_frequency_cm-1": 102, "mean_frequency_by_element_cm-1": {"Sn": 92, "Ge": 112, "Te": 94}, "debye_temperature_of_the_mean_frequency_K": 196, "widest_gap_cm-1": 0, "zero_point_energy_meV_per_atom": 19.0, "vibrational_free_energy_meV_per_atom": {"50 K": 18, "100 K": 10, "200 K": -19, "298 K": -60, "600 K": -231, "1000 K": -518}, "vibrational_entropy_J_per_K_mol_atoms": {"50 K": 7.9, "100 K": 19.9, "200 K": 35.4, "298 K": 45.0, "600 K": 62.3, "1000 K": 75.0}, "isochoric_heat_capacity_J_per_K_mol_atoms": {"50 K": 13.2, "100 K": 20.6, "200 K": 23.7, "298 K": 24.4, "600 K": 24.8, "1000 K": 24.9}, "isochoric_specific_heat_at_298_K_J_per_g_K": 0.237, "mean_on_site_force_constant_N_per_m": {"Sn": 69, "Ge": 61, "Te": 77}, "rms_displacement_along_one_axis_at_298_K_Å": {"Sn": 0.113, "Ge": 0.121, "Te": 0.106}, "rms_displacement_along_one_axis_at_0_K_Å": {"Sn": 0.043, "Ge": 0.05, "Te": 0.041}, "rms_displacement_by_axis_at_298_K_Å": {"Sn": {"c": 0.113, "perpendicular to c": 0.113}, "Ge": {"c": 0.119, "perpendicular to c": 0.121}, "Te": {"c": 0.113, "perpendicular to c": 0.102}}}, "structure": {"cell": {"a": 8.415, "c": 21.837}, "sites": [["Sn", "3a", 0, 0, 0], ["Ge", "3a", 0, 0, 0.4979], ["Ge", "9b", 0.1672, 0.8328, 0.3267], ["Ge", "9b", 0.1662, 0.8338, 0.8279], ["Te", "3a", 0, 0, 0.2611], ["Te", "3a", 0, 0, 0.7614], ["Te", "9b", 0.1619, 0.8381, 0.5923], ["Te", "9b", 0.1685, 0.8315, 0.0964]], "relaxed_in": "r²SCAN+rVV10", "starting_structure": "an ordered model of a disordered alloy, made by putting other elements into a structure from the Materials Project or the Crystallography Open Database and relaxing it with the learned potential PET-OMat"}, "ground_state": {"method": "r²SCAN+rVV10", "program": "dft", "energy_above_hull_meV_per_atom": 30, "magnetic_order": "none"}, "notes_on_the_results": {"notes": ["The optical frequencies at Γ are without the shift of the longitudinal modes, which takes none above the highest.", "The zone's boundary is listed only where a wave doubles the cell. The softest mode there has 54% of its kinetic energy on Te, 31% on Ge and 15% on Sn, and moves the atoms mostly perpendicular to c.", "The spectrum has no gap wider than 6 cm⁻¹.", "The remaining notes are on the crystal's structure and ground state.", "In r²SCAN+rVV10, a gap as narrow as this crystal's is often half the real one, or less."]}, "run_times": {"this_property": ["r²SCAN+rVV10 single point, 93 runs: from 17 s (16 atoms, 128 k-points) to 89 s (32 atoms, 64 k-points) on 16 vCPUs (AMD EPYC), summing to 93 min.", "r²SCAN DFPT permittivity and Born charges with their ground state (16 atoms, 108 k-points, 384-point k-mesh for the field's response in a reduced basis): 8.8 min on 16 vCPUs (AMD EPYC).", "r²SCAN DFPT permittivity and Born charges with their ground state (16 atoms, 7×7×7 k-mesh, further k-points of its own for the field's response): 6.8 min on 16 vCPUs (AMD EPYC).", "phonopy, phonon spectrum and thermal properties from given force constants (16 atoms): 4 s on 4 vCPUs (AMD EPYC).", "phonopy, phonon density of states from given force constants (16 atoms): 3 s on 4 vCPUs (Intel Xeon).", "phonopy, phonon dispersion from given force constants (16 atoms): 2 s on 4 vCPUs (Intel Xeon).", "Together these used 29 vCPU-hours."]}}